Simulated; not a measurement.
{"formula": "CdTiSiO5", "space_group": "C2/c", "property": "effective masses", "method": {"name": "r²SCAN without spin–orbit coupling or phonons, as the bare bands' conductivity masses, averaged over each edge's carriers at 300 K", "program": "The DFT code and BoltzTraP2 26.3.1", "known_error": "In our tests against HSE06 with spin–orbit coupling, r²SCAN's mean masses were 8% off for the electrons of 12 semiconductors and 13% off for the holes of nine, which were mostly too light."}, "notes": ["A carrier's mass is the harmonic mean over directions.", "The distance to the next band is the least at one k-point, among the states within 0.1 eV of the edge.", "Coordinates of k are in the reciprocal axes of the conventional cell.", "The remaining notes are on the crystal's structure and ground state.", "In a wide-gap oxide of Ti, V, Nb, Ta, Mo or W, the gap in r²SCAN is typically 0 to 15% below the measured edge of absorption, by our tests."], "structure": {"cell": {"a": 6.561, "b": 8.603, "c": 7.091, "beta": 114.21}, "sites": [["Cd", "4e", 0, 0.3298, 0.25], ["Ti", "4a", 0, 0, 0], ["Si", "4e", 0, 0.6797, 0.25], ["O", "4e", 0, 0.0739, 0.25], ["O", "8f", 0.1041, 0.2118, 0.6217], ["O", "8f", 0.1848, 0.4379, 0.911]], "relaxed_in": "r²SCAN", "starting_structure": "a calculated one from the Alexandria database"}, "values": {"electron_mass_mₑ": 0.99, "electron_masses_by_direction_mₑ": {"along [10−1]": 0.79, "at 6° from [101]": 1.1, "along b": 1.2}, "electron_density_of_states_mass_mₑ": 0.92, "effective_density_of_conduction_states_at_300_K_per_cm3": 2.2e+19, "conduction_bottom_at": "Γ", "distance_to_the_next_conduction_band_eV": 0.34, "hole_mass_mₑ": 2.5, "hole_masses_by_direction_mₑ": {"at 17° from the normal to the bc plane": 1.5, "along b": 3.0, "at 17° from c": 5.1}, "hole_density_of_states_mass_mₑ": 6.5, "effective_density_of_valence_states_at_300_K_per_cm3": 4.1e+20, "valence_top_at": "zone-boundary point k = (0.5, 0.5, −0.5)", "distance_to_the_next_valence_band_eV": 0.06}, "ground_state": {"method": "r²SCAN", "program": "dft", "energy_above_hull_meV_per_atom": 7, "magnetic_order": "none"}, "run_times": {"this_property": ["r²SCAN single point with band energies, 5 runs (16 atoms, 48 k-points): from 7 s (bands at 88 k-points) to 17 s (bands at 299 k-points) on 16 vCPUs, summing to 55 s.", "r²SCAN single point with band energies (16 atoms, 48 k-points, bands at 1 k-point): 12 s on 4 vCPUs (Intel Xeon).", "BoltzTraP2, band interpolation and Boltzmann transport (16 atoms, 8 bands, 612 irreducible k-points): 13 s on 4 vCPUs (AMD EPYC).", "Together these used 16 vCPU-minutes."]}}